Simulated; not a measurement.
{"series": "Guests making the same hops into vacancies of amorphous Ta₅₀C₂₅N₂₅, in which only the guest changes", "guest": "La", "host": "amorphous Ta₅₀C₂₅N₂₅", "what": "One La atom on a site of Ta, hopping into a vacancy of that site's element beside it. A real glass needn't diffuse by vacancies, which can close up, above all when it's warm.", "method": "Plane-wave PAW DFT in our DFT code, in neutral cells at the host's own lattice, with a Gaussian smearing of 0.1 eV and no vibrational terms. r²SCAN relaxed the atoms to about 0.025 eV/Å, and ran climbing-image elastic bands to 0.06, at the one k-point (¼, ¼, ¼) and without the program's default test that a top has only one unstable direction. Its energies are single points with a search for lower electronic states, on a shifted 2×2×2 mesh, with a smooth cutoff centred on 510 eV, and are extrapolated to no smearing. PBEsol and RPBE have the same structures, scaled to the host's volume in that functional, with no relaxation or search of their own, so a very low barrier can come out negative. They start from r²SCAN's state, or for a foreign guest from V to Ni afresh, with a moment on it.", "search": "The learned potential PET-MAD-S 1.6 tried 24 random vacancies, each with up to three of its nearest like atoms. 22 stayed open at both ends of a hop with a barrier, and each took its easiest such hop. r²SCAN ran 12 of them for the host's own atom, and these are among those that it confirmed. So they aren't a fair sample of all its sites, and probably favour that atom over a guest. A guest starts from that atom's band. The potential also relaxed three bowed paths for it, and r²SCAN ran the lowest that went another way, if that was about as low. Other neighbours' hops, and the vacancy's way back round the guest, weren't tried.", "definitions": "The substitution energy is that of exchanging a host atom for the guest, with both elements as reservoirs. It and the binding count from any lower state to which the host relaxed once its atom was put back (host_settled_by_eV). A vacancy's formation energy is against its own element too. The binding is positive where the guest makes the vacancy cheaper to form. The barrier is the path's top over its start. The activation over the host's own atom is the guest's barrier, less that atom's on the same hop and less the binding. An element's reference is its crystal, relaxed in each functional: double hexagonal close-packed La; body-centred cubic Ta. A rate is (kT/h) exp(−barrier/kT), with that prefactor assumed, for a guest that is already at the start. It ignores the hop back, and so is no rate of diffusion. Neighbours lie within 0.45 Å of the sum of the two covalent radii. Charges and volumes are Bader's, and are null where the program warned of unstable basins at or beside the guest, and for Be, whose charges proved erratic. Moments are Hirshfeld's, and in a host that is otherwise no magnet a small one on the cell alone may be an artefact. atoms_near lists those within 3.6 Å of the guest, by their x, y and z from it in Å. band is at the one k-point, and gives each image's distance of the guest from its start in Å, and its energy in eV. Of the other bands, an unfinished one was usually stopped as too high, so its top is no saddle, and one to no well ends under 0.05 eV below its top. band's_warnings are the program's own codes. estimated_change_at_a_relaxed_volume_eV comes from the pressures and the bulk modulus, and isn't included in any value.", "lab_check": "This sort of host hasn't been checked. In metallic glasses, changes between guests in the main method's mean activation over the host's own atom missed those in measured activation energies of diffusion by 105% of their size.", "known_errors": "Sites differ, and one guest's barriers in one host scatter by a median 60% of their mean. A missed path leaves a barrier too high. Twice as many bowed paths from another seed moved 48 barriers by a mean of 0.000 eV (0.0% of their mean size). Going from the one k-point to the mesh moved 1309 barriers of voids and vacancies by a mean of 0.05 eV (5% of their mean size), and a 3×3×3 mesh then moved 16 voids' barriers by a mean of 0.02 eV (1% of their mean size). VASP's r²SCAN, on the same structures, differed from 23 barriers by a mean of 0.005 eV (0.5% of their mean size). The test of a top's order left 13 voids' barriers unchanged, 12 of them in metallic glasses. Three more, in trial cells of nitrides, gave no comparison, as the repeat found a lower start. No larger cell was tried.", "the_host": {"cells": "3 periodic cells with no surface, chosen from four or five for a low energy and no strong Bragg peak, though so small a cell can be partly ordered or demixed. Learned potentials quenched them from the melt (NEP89, under 1 GPa, at about 800 K/ps; PET-MAD-S 1.6 at about 400 K/ps), with springs to keep hot anions from pairing. The learned PET-MAD-S 1.6 annealed each briefly and kept whichever of 370 or more local disturbances, swaps of unlike atoms among them, lowered it, and r²SCAN relaxed it to about zero stress. Such a glass can still settle further, and a deposited film can be more porous, less pure or crystalline.", "atoms_in_a_cell": {"C": 28, "N": 28, "Ta": 56}, "in_r²SCAN_without_spin": {"density_g_cm3": 13.26, "one_cell's_rough_bulk_modulus_GPa": 240, "states_at_the_Fermi_level_per_eV_and_atom": 0.29, "mean_Bader_charges_e": {"C": -1.75, "N": -1.7, "Ta": 1.73}}}, "over_the_hops": {"on_Ta_sites": {"substitution_energy_eV": {"count": 4, "mean": {"r²SCAN": 2.39, "PBEsol": 2.4, "RPBE": 2.16}, "r²SCAN's_range": [3.41], "r²SCAN's_standard_error": 0.43, "methods'_agreement_beyond_0.05_eV": {"on_each_member's_sign": {"agree": 4, "disagree": 0}, "on_each_pair's_order": {"agree": 6, "disagree": 0}}}, "binding_to_the_vacancy_eV": null, "barrier_eV": {"count": 1, "mean": {"r²SCAN": 1.27, "PBEsol": 1.35, "RPBE": 1.03}, "methods'_agreement_beyond_0.05_eV": {"on_each_member's_sign": {"agree": 1, "disagree": 0}}}, "activation_over_the_host's_own_atom_eV": null}}, "hops": [{"hop": 1, "cell": 1, "between_sites_of": "Ta", "no_barrier": "From both sites the guest relaxed to within 1 Å of one place, so it makes no hop between them.", "no_binding": "The guest's places with and without the vacancy are 2.2 Å apart, so the difference between two sites would count as binding.", "doubts": ["At the start, the guest lies over 1 Å from its place in the hop of the host's own atom."], "substitution_energy_eV": {"r²SCAN": 2.77, "PBEsol": 2.67, "RPBE": 2.58}, "barrier_of_the_host's_own_atom_eV": {"r²SCAN": 1.54, "PBEsol": 1.58, "RPBE": 1.54}, "vacancy's_formation_energy_with_no_guest_eV": {"r²SCAN": 2.7, "PBEsol": 3.16, "RPBE": 2.43}, "in_r²SCAN": {"with_no_vacancy": {"distance_from_the_site_Å": 0.4, "neighbours": {"C": {"count": 3, "shortest_Å": 2.45, "mean_Å": 2.49}, "N": {"count": 1, "shortest_Å": 2.83, "mean_Å": 2.83}, "Ta": {"count": 12, "shortest_Å": 2.76, "mean_Å": 3.33}}, "charge_e": 1.11, "volume_Å³": 19.5, "moment_μB": 0.0}, "at_the_start": {"neighbours": {"C": {"count": 4, "shortest_Å": 2.55, "mean_Å": 2.76}, "N": {"count": 2, "shortest_Å": 2.32, "mean_Å": 2.52}, "Ta": {"count": 12, "shortest_Å": 3.17, "mean_Å": 3.59}}, "charge_e": 1.66, "volume_Å³": 19.2, "moment_μB": 0.0, "atoms_near": "N 1.60 -0.90 -1.43; C -1.57 1.65 1.14; C -0.87 1.52 -2.01; C -2.04 -1.45 -0.98; N 1.35 2.35 0.05; C 2.94 -0.71 0.91; Ta 2.01 -2.46 -0.03; Ta -0.63 0.46 3.14; Ta -2.25 0.13 -2.39; N 0.39 -3.12 1.01; Ta -0.01 3.12 1.38; Ta -1.48 -3.08 0.09; Ta 2.53 1.39 1.84"}}}, {"hop": 2, "cell": 2, "between_sites_of": "Ta", "no_barrier": "From both sites the guest relaxed to within 1 Å of one place, so it makes no hop between them.", "no_binding": "The guest's places with and without the vacancy are 2.2 Å apart, so the difference between two sites would count as binding.", "doubts": ["At the start, the guest lies over 1 Å from its place in the hop of the host's own atom."], "substitution_energy_eV": {"PBEsol": 1.69, "RPBE": 1.46}, "barrier_of_the_host's_own_atom_eV": {"r²SCAN": 1.11, "PBEsol": 1.12, "RPBE": 0.91}, "vacancy's_formation_energy_with_no_guest_eV": {"r²SCAN": 2.4, "PBEsol": 2.93, "RPBE": 2.15}, "in_r²SCAN": {"with_no_vacancy": {"distance_from_the_site_Å": 0.1, "neighbours": {"C": {"count": 4, "shortest_Å": 2.49, "mean_Å": 2.58}, "N": {"count": 2, "shortest_Å": 2.33, "mean_Å": 2.37}, "Ta": {"count": 12, "shortest_Å": 2.84, "mean_Å": 3.37}}, "charge_e": 1.45, "volume_Å³": 16.5, "moment_μB": 0.0}, "at_the_start": {"neighbours": {"C": {"count": 6, "shortest_Å": 2.55, "mean_Å": 2.64}, "Ta": {"count": 12, "shortest_Å": 3.3, "mean_Å": 3.55}}, "charge_e": 1.68, "volume_Å³": 19.3, "moment_μB": 0.0, "atoms_near": "C -0.77 -1.76 -1.68; C -1.68 1.25 -1.47; C 1.82 0.03 -1.80; C -1.33 1.25 1.86; C 1.49 -2.07 0.80; C -0.67 2.35 -1.51; Ta -0.31 0.06 3.29; Ta 0.39 -3.26 -0.66; Ta -1.94 2.75 0.35; C -1.46 -2.95 0.88; Ta 0.70 -1.21 -3.15; Ta -0.02 -2.64 2.29; Ta 3.08 -1.55 -0.62; Ta 1.17 1.91 -2.73; Ta -2.06 -0.46 -2.85; Ta 2.43 -0.93 2.46"}}}, {"hop": 3, "cell": 2, "between_sites_of": "Ta", "no_barrier": "From both sites the guest relaxed to within 1 Å of one place, so it makes no hop between them.", "no_binding": "The guest's places with and without the vacancy are 2.4 Å apart, so the difference between two sites would count as binding.", "doubts": ["At the start, the guest lies over 1 Å from its place in the hop of the host's own atom."], "substitution_energy_eV": {"r²SCAN": 3.41, "PBEsol": 3.34, "RPBE": 3.1}, "barrier_of_the_host's_own_atom_eV": {"r²SCAN": 0.99, "PBEsol": 0.83, "RPBE": 0.94}, "vacancy's_formation_energy_with_no_guest_eV": {"r²SCAN": 2.45, "PBEsol": 3.0, "RPBE": 2.22}, "in_r²SCAN": {"with_no_vacancy": {"distance_from_the_site_Å": 0.4, "neighbours": {"C": {"count": 4, "shortest_Å": 2.34, "mean_Å": 2.56}, "N": {"count": 2, "shortest_Å": 2.33, "mean_Å": 2.48}, "Ta": {"count": 11, "shortest_Å": 2.99, "mean_Å": 3.21}}, "charge_e": 1.28, "volume_Å³": 16.8, "moment_μB": 0.0}, "at_the_start": {"neighbours": {"C": {"count": 6, "shortest_Å": 2.5, "mean_Å": 2.85}, "N": {"count": 2, "shortest_Å": 2.34, "mean_Å": 2.52}, "Ta": {"count": 11, "shortest_Å": 3.03, "mean_Å": 3.39}}, "charge_e": 1.58, "volume_Å³": 18.0, "moment_μB": 0.0, "atoms_near": "N 1.61 -1.41 0.96; C -0.80 1.88 -1.45; C -1.38 -1.61 1.34; N -0.68 1.98 1.68; C 2.24 1.21 1.00; Ta -1.17 0.30 2.78; C -2.55 -0.78 1.47; C -1.02 -2.11 -1.99; Ta 3.11 -0.30 -0.48; Ta -1.64 0.33 -2.70; C 2.11 -1.15 -2.20; N -3.09 -0.36 -1.15; Ta 1.24 0.64 -3.03; C -3.02 0.61 1.39; Ta -2.38 -2.42 -0.44; Ta 2.37 -0.21 2.50; Ta 0.22 -2.43 2.44; Ta -0.65 3.44 0.17; Ta 1.11 2.32 2.46; Ta 2.28 2.71 -0.38"}}}, {"hop": 4, "cell": 3, "between_sites_of": "Ta", "no_binding": "Beside the vacancy the guest led to an arrangement that is lower for the host's own atom too, and that gain would count as binding.", "doubts": ["Some of these results are doubtful; see the notes after them."], "barrier_eV": {"r²SCAN": 1.27, "PBEsol": 1.35, "RPBE": 1.03}, "end_over_start_eV": {"r²SCAN": 1.14, "PBEsol": 1.19, "RPBE": 0.84}, "substitution_energy_eV": {"r²SCAN": 1.79, "PBEsol": 1.9, "RPBE": 1.52}, "barrier_of_the_host's_own_atom_eV": {"r²SCAN": 1.76, "PBEsol": 1.78, "RPBE": 1.61}, "vacancy's_formation_energy_with_no_guest_eV": {"PBEsol": 3.62, "RPBE": 2.88}, "log10_of_the_hop's_rate_per_s": {"100 °C": {"r²SCAN": -4.3, "PBEsol": -5.4, "RPBE": -1.0, "spread": 4.4}, "400 °C": {"r²SCAN": 3.6, "PBEsol": 3.0, "RPBE": 5.5, "spread": 2.5}}, "in_r²SCAN": {"with_no_vacancy": {"distance_from_the_site_Å": 0.2, "neighbours": {"C": {"count": 1, "shortest_Å": 2.61, "mean_Å": 2.61}, "N": {"count": 5, "shortest_Å": 2.34, "mean_Å": 2.41}, "Ta": {"count": 12, "shortest_Å": 3.0, "mean_Å": 3.5}}, "charge_e": 1.59, "volume_Å³": 17.1, "moment_μB": 0.0}, "at_the_start": {"neighbours": {"C": {"count": 1, "shortest_Å": 2.47, "mean_Å": 2.47}, "N": {"count": 4, "shortest_Å": 2.29, "mean_Å": 2.57}, "Ta": {"count": 10, "shortest_Å": 3.06, "mean_Å": 3.5}}, "charge_e": 1.64, "volume_Å³": 19.4, "moment_μB": 0.0, "atoms_near": "N 2.00 -0.47 1.02; N -0.21 1.81 -1.65; C -1.17 1.54 1.53; N 1.37 -1.41 -1.75; N -1.70 -0.91 -2.17; Ta -0.23 3.04 0.26; Ta -2.88 -1.36 -0.20; Ta -0.36 -2.80 -1.53; Ta 3.31 -0.28 -0.54; N -3.29 0.65 -0.37; C 0.70 -3.40 0.36; Ta -1.17 -2.94 1.50; Ta 1.94 -2.39 1.79; Ta -0.74 0.71 -3.45"}, "at_the_top": {"neighbours": {"C": {"count": 2, "shortest_Å": 2.24, "mean_Å": 2.47}, "N": {"count": 3, "shortest_Å": 2.27, "mean_Å": 2.43}, "Ta": {"count": 13, "shortest_Å": 3.08, "mean_Å": 3.56}}, "charge_e": 1.66, "volume_Å³": 18.7, "moment_μB": 0.0, "atoms_near": "C -1.34 1.76 -0.37; N 2.17 -0.31 -0.62; N -1.15 -1.72 -1.25; N -1.44 -1.44 1.62; C 1.72 -0.91 1.87; Ta 2.06 -2.27 0.21; Ta -0.96 -3.05 0.35; Ta -1.26 2.74 1.46; Ta 3.20 0.64 0.81; Ta -0.32 3.05 -1.56; Ta -1.90 0.14 2.90; Ta 0.20 -2.12 2.82; Ta -2.87 -0.93 -1.84"}, "moving_most_across_the_top": "N, 2.4 Å from the guest", "at_the_end": {"neighbours": {"C": {"count": 2, "shortest_Å": 2.25, "mean_Å": 2.44}, "N": {"count": 3, "shortest_Å": 2.28, "mean_Å": 2.44}, "Ta": {"count": 13, "shortest_Å": 3.11, "mean_Å": 3.55}}, "charge_e": 1.65, "volume_Å³": 18.4, "moment_μB": 0.0}, "jump_Å": 1.75, "neighbours_left_behind": 5, "other_atoms_that_moved_over_1_Å": ["N 2.1", "N 1.2"], "band": [[0.0, 0.0], [0.1, 0.22], [0.8, 0.86], [1.4, 0.93], [1.6, 1.21], [1.7, 1.35], [1.8, 1.13]], "other_bands'_tops_eV": ["1.48"], "moved_with_spin": false, "rise_in_the_cell's_pressure_from_start_to_top_GPa": 1.45, "estimated_change_at_a_relaxed_volume_eV": {"barrier": -0.1}}, "notes_on_the_results": {"doubts": ["At the start, a host atom lies over 1 Å from its place in the hop of the host's own atom."]}}], "run_times": ["r²SCAN relaxations and elastic bands in our DFT code, for a hop into a vacancy, 4 runs (111 atoms): 32 to 45 s each on one H200.", "searches for lower electronic states, and single points in r²SCAN, PBEsol and RPBE, in our DFT code, 6 runs (111 to 112 atoms): 37 to 116 s each on one H200.", "a search for paths on the learned potential PET-MAD-S 1.6, 4 runs (111 atoms): 62 to 666 s each on 4 vCPUs (AMD EPYC).", "r²SCAN relaxations and elastic bands in our DFT code, for a hop into a vacancy, 4 runs (111 atoms): 19 to 109 s each on one H100.", "searches for lower electronic states, and single points in r²SCAN, PBEsol and RPBE, in our DFT code, 9 runs (111 to 112 atoms): 38 to 128 s each on one H100.", "r²SCAN relaxations in our DFT code, of a guest on the host's site, 4 runs (112 atoms): 338 to 1,170 s each on 8 vCPUs (AMD EPYC, Intel Xeon).", "r²SCAN relaxation of an element's crystal in our DFT code, 2 runs (1 to 4 atoms): 11 to 338 s each on 8 vCPUs (AMD EPYC).", "PBEsol relaxation of an element's crystal in our DFT code, 2 runs (1 to 4 atoms): 8 to 19 s each on 8 vCPUs (AMD EPYC).", "RPBE relaxation of an element's crystal in our DFT code, 2 runs (1 to 4 atoms): 9 to 20 s each on 8 vCPUs (AMD EPYC)."]}